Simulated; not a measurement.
{"series": "Core levels of the products of the adsorption of the chlorosilanes on bare Pt(111)", "what_changes": "the number of Cl", "about": "These values are gathered from the members' own records, and the series may have further members that aren't given here. A pair of members is compared in the methods that have both. The methods disagree on it if two put it in opposite orders, each by more than any stated margin, and it's otherwise too close to tell if one is within that margin. Signs are counted likewise. A percentage is null where the mean size is within the margin. Agreement between methods doesn't show that they're right.", "quantities": [{"quantity": "Si 2p3/2 binding energy from the Fermi level, in eV", "methods_and_checks": ["Plane-wave PAW DFT in VASP 6.6.1, as the difference of total energies with and without a core hole, corrected on a surface for the hole's periodic images. Each functional takes the same structure, which r²SCAN+rVV10 in our DFT code relaxed, mostly from a learned potential's proposal. Each element's binding energies are tied to one measured line, so the functionals' agreement on their size shows little, and it's their changes between members that test them. The runs have a frozen core, and on our test molecules r²SCAN's 2p shifts of Al, Si, P and S were on average 6 to 7% larger than all-electron PySCF's, by up to 0.6 eV, and some metals' were off by as large a share or more. A small shift whose initial- and final-state parts nearly cancel can be off by a larger one. A member with unlike atoms of an element gives the sort that its note names. Unless the quantity names an element, that atom can be of another element from one member to the next, as the one that binds comes first. Outside metals each face has its own zero, its vacuum level, so a change of binding energy between faces includes that of their potentials, and spectra wouldn't show it as it stands. Members can differ in their site and coverage, and their own records have the known errors."], "members": [{"member": "SiH4", "note": "2p3/2 of Si in SiH, bonded to H, and to 3 Pt of the surface; its sort is unchecked against measurements", "r²SCAN": 99.67, "RPBE": 99.7, "PBEsol": 99.78}, {"member": "SiH2Cl2", "note": "2p3/2 of Si in Cl2Si, bonded to 2 Cl, and to 2 Pt of the surface; its sort is unchecked against measurements", "r²SCAN": 100.8, "RPBE": 100.76, "PBEsol": 100.8}, {"member": "SiHCl3", "note": "2p3/2 of Si in Cl3Si, bonded to 3 Cl, and to Pt of the surface; its sort is unchecked against measurements", "r²SCAN": 101.44, "RPBE": 101.36, "PBEsol": 101.35}], "agreement": {"margin": 0.1, "all methods": {"on_each_member's_sign": {"agree": 3, "disagree": 0}, "on_each_pair's_order": {"agree": 3, "disagree": 0}}, "RPBE against r²SCAN": {"on_each_member's_sign": {"agree": 3, "disagree": 0}, "on_each_pair's_order": {"agree": 3, "disagree": 0}, "mean_difference": -0.03, "mean_absolute_difference_as_percent_of_the_mean_size": 0.0, "mean_absolute_difference_in_changes_between_members_as_percent_of_their_mean_size": 6.2}, "PBEsol against r²SCAN": {"on_each_member's_sign": {"agree": 3, "disagree": 0}, "on_each_pair's_order": {"agree": 3, "disagree": 0}, "mean_difference": 0.00667, "mean_absolute_difference_as_percent_of_the_mean_size": 0.1, "mean_absolute_difference_in_changes_between_members_as_percent_of_their_mean_size": 11.3}}}, {"quantity": "shift of the named atom's line from the free molecule's, in eV", "methods_and_checks": ["Plane-wave PAW DFT in VASP 6.6.1, as the difference of total energies with and without a core hole, corrected on a surface for the hole's periodic images. Each functional takes the same structure, which r²SCAN+rVV10 in our DFT code relaxed, mostly from a learned potential's proposal. Each element's binding energies are tied to one measured line, so the functionals' agreement on their size shows little, and it's their changes between members that test them. The runs have a frozen core, and on our test molecules r²SCAN's 2p shifts of Al, Si, P and S were on average 6 to 7% larger than all-electron PySCF's, by up to 0.6 eV, and some metals' were off by as large a share or more. A small shift whose initial- and final-state parts nearly cancel can be off by a larger one. A member with unlike atoms of an element gives the sort that its note names. Unless the quantity names an element, that atom can be of another element from one member to the next, as the one that binds comes first. Outside metals each face has its own zero, its vacuum level, so a change of binding energy between faces includes that of their potentials, and spectra wouldn't show it as it stands. Members can differ in their site and coverage, and their own records have the known errors."], "members": [{"member": "SiH4", "note": "2p3/2 of Si in SiH, bonded to H, and to 3 Pt of the surface; counted from free SiH4's Si bonded to 4 H; its sort is unchecked against measurements", "r²SCAN": -1.64, "RPBE": -1.87, "PBEsol": -1.48}, {"member": "SiH2Cl2", "note": "2p3/2 of Si in Cl2Si, bonded to 2 Cl, and to 2 Pt of the surface; counted from free SiH2Cl2's Si bonded to 2 H and 2 Cl; its sort is unchecked against measurements", "r²SCAN": -2.26, "RPBE": -2.39, "PBEsol": -2.1}, {"member": "SiHCl3", "note": "2p3/2 of Si in Cl3Si, bonded to 3 Cl, and to Pt of the surface; counted from free SiHCl3's Si bonded to H and 3 Cl; its sort is unchecked against measurements", "r²SCAN": -2.32, "RPBE": -2.43, "PBEsol": -2.19}], "agreement": {"margin": 0.1, "all methods": {"on_each_member's_sign": {"agree": 3, "disagree": 0}, "on_each_pair's_order": {"agree": 2, "disagree": 0, "too_close_to_tell": 1}}, "RPBE against r²SCAN": {"on_each_member's_sign": {"agree": 3, "disagree": 0}, "on_each_pair's_order": {"agree": 2, "disagree": 0, "too_close_to_tell": 1}, "mean_difference": -0.157, "mean_absolute_difference_as_percent_of_the_mean_size": 7.6, "mean_absolute_difference_in_changes_between_members_as_percent_of_their_mean_size": 17.6}, "PBEsol against r²SCAN": {"on_each_member's_sign": {"agree": 3, "disagree": 0}, "on_each_pair's_order": {"agree": 2, "disagree": 0, "too_close_to_tell": 1}, "mean_difference": 0.15, "mean_absolute_difference_as_percent_of_the_mean_size": 7.2, "mean_absolute_difference_in_changes_between_members_as_percent_of_their_mean_size": 4.4}}}, {"quantity": "shift from the substrate's own line, of a surface atom that the species has changed, in eV", "methods_and_checks": ["Plane-wave PAW DFT in VASP 6.6.1, as the difference of total energies with and without a core hole, corrected on a surface for the hole's periodic images. Each functional takes the same structure, which r²SCAN+rVV10 in our DFT code relaxed, mostly from a learned potential's proposal. Each element's binding energies are tied to one measured line, so the functionals' agreement on their size shows little, and it's their changes between members that test them. The runs have a frozen core, and on our test molecules r²SCAN's 2p shifts of Al, Si, P and S were on average 6 to 7% larger than all-electron PySCF's, by up to 0.6 eV, and some metals' were off by as large a share or more. A small shift whose initial- and final-state parts nearly cancel can be off by a larger one. A member with unlike atoms of an element gives the sort that its note names. Unless the quantity names an element, that atom can be of another element from one member to the next, as the one that binds comes first. Outside metals each face has its own zero, its vacuum level, so a change of binding energy between faces includes that of their potentials, and spectra wouldn't show it as it stands. Members can differ in their site and coverage, and their own records have the known errors."], "members": [{"member": "SiH4", "note": "4f7/2 of surface Pt bonded to 9 Pt, and to Si of the species; its sort is unchecked against measurements", "r²SCAN": 0.43, "RPBE": 0.36, "PBEsol": 0.32}, {"member": "SiH2Cl2", "note": "4f7/2 of surface Pt bonded to H and 9 Pt, and to Si of the species; its sort is unchecked against measurements", "r²SCAN": 0.66, "RPBE": 0.57, "PBEsol": 0.52}, {"member": "SiHCl3", "note": "4f7/2 of surface Pt bonded to 9 Pt, and to Si of the species; its sort is unchecked against measurements", "r²SCAN": 0.71, "RPBE": 0.61, "PBEsol": 0.56}], "agreement": {"margin": 0.1, "all methods": {"on_each_member's_sign": {"agree": 3, "disagree": 0}, "on_each_pair's_order": {"agree": 2, "disagree": 0, "too_close_to_tell": 1}}, "RPBE against r²SCAN": {"on_each_member's_sign": {"agree": 3, "disagree": 0}, "on_each_pair's_order": {"agree": 2, "disagree": 0, "too_close_to_tell": 1}, "mean_difference": -0.0867, "mean_absolute_difference_as_percent_of_the_mean_size": 14.4, "mean_absolute_difference_in_changes_between_members_as_percent_of_their_mean_size": 10.7}, "PBEsol against r²SCAN": {"on_each_member's_sign": {"agree": 3, "disagree": 0}, "on_each_pair's_order": {"agree": 2, "disagree": 0, "too_close_to_tell": 1}, "mean_difference": -0.133, "mean_absolute_difference_as_percent_of_the_mean_size": 22.2, "mean_absolute_difference_in_changes_between_members_as_percent_of_their_mean_size": 14.3}}}, {"quantity": "Cl 2p3/2 binding energy from the Fermi level, in eV", "methods_and_checks": ["Plane-wave PAW DFT in VASP 6.6.1, as the difference of total energies with and without a core hole, corrected on a surface for the hole's periodic images. Each functional takes the same structure, which r²SCAN+rVV10 in our DFT code relaxed, mostly from a learned potential's proposal. Each element's binding energies are tied to one measured line, so the functionals' agreement on their size shows little, and it's their changes between members that test them. The runs have a frozen core, and on our test molecules r²SCAN's 2p shifts of Al, Si, P and S were on average 6 to 7% larger than all-electron PySCF's, by up to 0.6 eV, and some metals' were off by as large a share or more. A small shift whose initial- and final-state parts nearly cancel can be off by a larger one. A member with unlike atoms of an element gives the sort that its note names. Unless the quantity names an element, that atom can be of another element from one member to the next, as the one that binds comes first. Outside metals each face has its own zero, its vacuum level, so a change of binding energy between faces includes that of their potentials, and spectra wouldn't show it as it stands. Members can differ in their site and coverage, and their own records have the known errors."], "members": [{"member": "SiH2Cl2", "note": "2p3/2 of Cl in Cl2Si, bonded to Si; its sort is unchecked against measurements", "r²SCAN": 198.73, "RPBE": 198.76, "PBEsol": 198.71}, {"member": "SiHCl3", "note": "2p3/2 of Cl in Cl3Si, bonded to Si, and to Pt of the surface; its sort is unchecked against measurements", "r²SCAN": 198.65, "RPBE": 198.69, "PBEsol": 198.66}], "agreement": {"margin": 0.1, "all methods": {"on_each_member's_sign": {"agree": 2, "disagree": 0}, "on_each_pair's_order": {"agree": 0, "disagree": 0, "too_close_to_tell": 1}}, "RPBE against r²SCAN": {"on_each_member's_sign": {"agree": 2, "disagree": 0}, "on_each_pair's_order": {"agree": 0, "disagree": 0, "too_close_to_tell": 1}, "mean_difference": 0.035, "mean_absolute_difference_as_percent_of_the_mean_size": 0.0, "mean_absolute_difference_in_changes_between_members_as_percent_of_their_mean_size": null}, "PBEsol against r²SCAN": {"on_each_member's_sign": {"agree": 2, "disagree": 0}, "on_each_pair's_order": {"agree": 0, "disagree": 0, "too_close_to_tell": 1}, "mean_difference": -0.005, "mean_absolute_difference_as_percent_of_the_mean_size": 0.0, "mean_absolute_difference_in_changes_between_members_as_percent_of_their_mean_size": null}}}]}